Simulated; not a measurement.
{"formula": "NaCrS2", "space_group": "R-3m", "property": "magnetic ordering temperature, exchange couplings and magnons", "method": {"name": "r²SCAN fit to collinear orders' energies, with a classical Monte Carlo", "program": "The DFT code and UppASD 6.0.2", "known_error": "On insulators in our tests, it came within a quarter of the measured ordering temperature for 8 of 17, and was mostly too high."}, "notes": ["These values belong to the calculated collinear order, which may well not be the real one, and another order would have others.", "The couplings are from the energies of collinear orders, with the relaxed crystal held. 14 runs were made, in cells of up to 16 atoms. The k-meshes have 36 to 100 points.", "The Curie–Weiss temperature is much rougher than an ordering temperature, and can have the wrong sign where couplings compete.", "A coupling's neighbours are the number of such pairs that an atom of its first site has, on average.", "With the same couplings, quantum spins S would have mean-field and Curie–Weiss temperatures (S + 1)/S times as large as these classical ones.", "For Cr, Mn, Fe and Ni, r²SCAN's couplings are about 1.2 to 2.2 times too strong (judging by Alaei et al., arXiv:2504.15764). Classical spins order too low, which partly hides that in the temperature.", "The remaining notes are on the crystal's structure and ground state.", "r²SCAN can choose the wrong magnetic order, or give one to a crystal that really has none."], "caution": "Some of these results are doubtful; see the notes after them.", "structure": {"cell": {"a": 3.578, "c": 19.336}, "sites": [["Na", "3a", 0, 0, 0], ["Cr", "3b", 0, 0, 0.5], ["S", "6c", 0, 0, 0.2336]], "relaxed_in": "r²SCAN", "starting_structure": "a measured one from the Crystallography Open Database"}, "values": {"curie_temperature_K": 33, "mean_field_temperature_K": 147, "curie_weiss_temperature_K": 147, "model_keeps_the_order": true, "magnon_bandwidth_meV": 43, "mean_spins_with_what_they_induce_μB": {"Cr": 3.0}, "chief_couplings": [{"pair": "Cr–Cr", "distance_Å": 3.58, "neighbours": 6, "J_meV": 7.99}, {"pair": "Cr–Cr", "distance_Å": 7.16, "neighbours": 6, "J_meV": -1.68}]}, "measured": ["The measured magnetic order is antiferromagnetic, in a helical pattern, at 4.2 K, by neutron diffraction, on a powder (Engelsman et al., Journal of Solid State Chemistry, 1973).", "A real order can be non-collinear, or repeat over a longer distance than any of the few arrangements that are calculated.", "Measured: Curie-Weiss temperature 30 K.", "Measured: Curie-Weiss temperature 37 K."], "ground_state": {"method": "r²SCAN", "program": "dft", "energy_above_hull_meV_per_atom": 0, "magnetic_order": "ferromagnetic", "kind_of_order_is_decided_in_this_method": false}, "notes_on_the_results": {"notes": ["They are fitted to E = −Σ J e·e over pairs of unit vectors, so a positive J favours parallel spins. There are 4 couplings, out to 7.2 Å, which take in those of longer bonds. Of the couplings, 2 are too small to tell from none, and taken as none. The fit misses the energies by 0.33 meV per spin, where those energies span 33 meV per spin. So large a misfit could hide weak couplings that matter, so the results are rough.", "All of one atom's couplings add up to: Cr +37.9 meV.", "In the model this order is stable against every small turn, so no spiral, canting or other order lies lower.", "In one direction its order has next to no stiffness, since its layers or chains are hardly coupled or since couplings cancel, and a lone layer or chain of such spins never quite orders. So the Monte Carlo's figure is only an estimate: the temperature at which the order spreads across the finite sample that was simulated, or across one of its layers. Whether and where the real crystal orders would depend on its anisotropy and on quantum fluctuations, which are left out.", "The magnons are from linear spin-wave theory without anisotropy, and the long waves depend too much on distant couplings to be settled.", "The remaining notes are on the crystal's structure and ground state.", "The magnetic order is undecided, since the lowest states are too close to rank with confidence.", "The gap depends on the order: in r²SCAN and on the same k-points, another state, with opposed spins and no net moment, has a gap that is 0.19 eV wider.", "Without a U, the gap in r²SCAN of a compound with moments on an open d shell can be several times too narrow."]}, "run_times": {"this_property": ["r²SCAN single point, 14 runs (spin-polarised): from 4 s (8 atoms, 100 k-points) to 17 s (16 atoms, 48 k-points) on 4 vCPUs (AMD EPYC), summing to 2.4 min.", "UppASD, classical Heisenberg Monte Carlo temperature scan with the model's ground state and spin waves (1 spin and 6 couplings per cell, supercells of some thousands of spins): 40 s on 16 vCPUs (AMD EPYC).", "Together these used 20 vCPU-minutes."]}}